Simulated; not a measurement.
{"material": "amorphous La₀.₉Be₀.₁O₀.₈₈N₀.₃₈ on GaN", "family": "amorphous insulators on GaN and silicon carbide", "design": {"channel": "GaN", "host": "La", "guest": "Be", "share": 0.1, "nitrogen": 0.3}, "what": "one cell of amorphous La₀.₉Be₀.₁O₀.₈₈N₀.₃₈", "formula": "Be4La38N16O37", "method": "Quenched from the melt with the learned potential PET-MAD, which also gave the vibrations, and relaxed with its cell in r²SCAN (our DFT code). The gap with vibrations is from one snapshot, so its difference from the gap at rest is noisy. A gap is at Γ. It passes over one filled level for every 20 anions, and up to as many empty ones that are spread over fewer than ten atoms. The optical permittivity is from r²SCAN in VASP.", "check_against_measurements": {"summary": "Barriers for holes were compared with 18 photoemission values from three groups, mostly of simple oxides on GaN. A change of insulator within one group's values was 0.63 eV off, against 1.03 eV for predicting no change, but among the metal oxides alone it was hardly better than predicting no change. Barriers for electrons failed the same check (1.6 eV off, no better than no change), and oxynitrides, the interface's own dipole and the other properties are unchecked.", "properties": {"barrier for holes": {"bar": "missed, with an error in a change of 0.63 eV, where 0.5 was allowed and predicting no change gives 1.03", "least_change_taken_as_resolved": "0.65 eV"}}, "failed": {"barrier for electrons": "an error in a change of 1.63 eV, against a bar of 0.50 and 1.60 for predicting no change"}}, "known_limit": "Against 12 measured cases on GaN and SiC, ten of this method's conduction edges were within about 0.8 eV, as often high as low. MgO's was about 3 eV too low, and that of an oxide of Al and Ti 1.5 eV too high. So a change in the barrier for electrons between insulators was no better than predicting none.", "caveats": ["By our own rule, a cell is partly crystallised if its cations' strongest Bragg peak is over half a perfect crystal's. Glassy ones have 0.15 to 0.4 of it, and some lie between.", "The hybrid's gaps of these glasses can miss those of real films by about 2 eV either way. Silica's is 9.9 eV against a measured 8.9 (Afanas'ev and Stesmans, 2000), and MgO's barriers on GaN are 2.3 eV for holes and 0.1 for electrons, against a measured 1.2 and 2.8 (Supardan and colleagues, 2019)."], "quench_ps": 13.8, "partly_crystallised": false, "density_g_cm3": 5.933, "optical_permittivity_zz": 5.025, "gap_ev": {"r2scan": 2.31, "hse06": 3.044, "dielectric_dependent_pbe0": 3.405, "dielectric_dependent_pbe0_with_vibrations": 3.319}, "cations": {"Be": {"anions_around": 3.0, "median_bond_angstrom": 1.592}, "La": {"anions_around": 5.711, "median_bond_angstrom": 2.479}}, "largest_force_left_ev_angstrom": 0.066, "structure_from_learned_potential": {"lattice_angstrom": [[11.932, 0.0, 0.0], [0.0, 11.932, 0.0], [0.0, 0.0, 11.932]], "sites_fractional": [["N", 0.5701, 0.1173, 0.3214], ["La", 0.5172, 0.7039, 0.1135], ["La", 0.8108, 0.6065, 0.0238], ["O", 0.6957, 0.2638, 0.6842], ["La", 0.652, 0.4981, 0.2968], ["La", 0.2654, 0.9802, 0.7356], ["N", 0.4991, 0.3979, 0.7701], ["N", 0.1302, 0.4729, 0.2319], ["O", 0.622, 0.7827, 0.795], ["O", 0.8845, 0.2133, 0.8461], ["La", 0.4931, 0.1471, 0.1411], ["O", 0.0405, 0.0448, 0.7208], ["La", 0.2226, 0.7084, 0.6019], ["O", 0.2184, 0.9738, 0.5479], ["La", 0.1681, 0.4596, 0.4353], ["La", 0.5529, 0.4107, 0.5815], ["La", 0.5927, 0.8975, 0.3165], ["N", 0.4177, 0.8705, 0.4107], ["La", 0.8838, 0.8768, 0.1531], ["N", 0.3284, 0.3965, 0.9947], ["La", 0.4348, 0.6584, 0.416], ["Be", 0.6737, 0.6775, 0.4761], ["O", 0.8459, 0.8826, 0.6995], ["O", 0.2767, 0.5751, 0.7442], ["O", 0.6898, 0.5455, 0.8698], ["La", 0.2958, 0.3768, 0.7952], ["O", 0.0713, 0.5674, 0.5654], ["O", 0.4476, 0.5721, 0.2349], ["La", 0.9836, 0.8703, 0.8379], ["N", 0.8041, 0.7169, 0.5106], ["La", 0.9389, 0.6369, 0.401], ["N", 0.3695, 0.4573, 0.4567], ["N", 0.846, 0.9804, 0.9782], ["O", 0.8743, 0.1472, 0.5388], ["N", 0.609, 0.2306, 0.9775], ["O", 0.4688, 0.2521, 0.4861], ["O", 0.452, 0.6319, 0.9515], ["O", 0.675, 0.9644, 0.505], ["La", 0.0933, 0.4143, 0.0144], ["La", 0.2918, 0.938, 0.0733], ["La", 0.8507, 0.3574, 0.5259], ["Be", 0.3957, 0.3347, 0.4133], ["N", 0.8862, 0.1793, 0.2203], ["O", 0.8846, 0.4165, 0.0412], ["O", 0.5075, 0.9448, 0.0975], ["La", 0.7705, 0.1254, 0.3637], ["O", 0.0224, 0.9946, 0.3987], ["La", 0.8579, 0.902, 0.5017], ["La", 0.2574, 0.7013, 0.9026], ["O", 0.4381, 0.0443, 0.6536], ["O", 0.6666, 0.3132, 0.4175], ["O", 0.0249, 0.318, 0.445], ["O", 0.1064, 0.907, 0.1753], ["O", 0.2172, 0.1561, 0.3819], ["O", 0.2844, 0.1693, 0.8003], ["La", 0.5249, 0.1841, 0.7878], ["La", 0.0838, 0.176, 0.8611], ["O", 0.304, 0.747, 0.1017], ["N", 0.6188, 0.6897, 0.348], ["O", 0.6359, 0.0246, 0.7785], ["Be", 0.2929, 0.1841, 0.2804], ["O", 0.935, 0.6916, 0.1969], ["O", 0.1934, 0.908, 0.9081], ["O", 0.6447, 0.5361, 0.1118], ["La", 0.9475, 0.3703, 0.2387], ["La", 0.4931, 0.6304, 0.7629], ["La", 0.558, 0.8926, 0.6428], ["N", 0.2924, 0.1024, 0.1758], ["La", 0.3241, 0.439, 0.1849], ["O", 0.1131, 0.7514, 0.7438], ["N", 0.094, 0.3752, 0.8231], ["La", 0.0791, 0.1034, 0.2129], ["La", 0.0336, 0.5539, 0.7568], ["N", 0.5874, 0.6204, 0.576], ["La", 0.8123, 0.0892, 0.7175], ["N", 0.841, 0.4752, 0.3616], ["La", 0.3934, 0.0665, 0.4673], ["O", 0.7896, 0.9342, 0.3044], ["O", 0.7152, 0.7775, 0.0759], ["O", 0.3791, 0.2831, 0.2908], ["O", 0.1101, 0.6088, 0.9805], ["La", 0.7703, 0.6782, 0.7073], ["La", 0.5321, 0.4285, 0.9732], ["La", 0.1306, 0.6758, 0.1812], ["La", 0.7732, 0.3767, 0.8233], ["O", 0.0528, 0.2135, 0.0505], ["Be", 0.5674, 0.2288, 0.3995], ["La", 0.6607, 0.9143, 0.9441], ["O", 0.3727, 0.7976, 0.7179], ["O", 0.8557, 0.4807, 0.6818], ["La", 0.0751, 0.1278, 0.525], ["La", 0.8229, 0.1802, 0.0323], ["O", 0.9009, 0.6862, 0.8571], ["La", 0.2029, 0.8904, 0.3672], ["N", 0.1722, 0.7016, 0.389]]}, "structure_after_r2scan": {"lattice_angstrom": [[12.21, -0.121, -0.851], [-0.121, 11.974, 0.253], [-0.851, 0.253, 11.802]], "sites_fractional": [["N", 0.5484, 0.1439, 0.2959], ["La", 0.5341, 0.7193, 0.1326], ["La", 0.8211, 0.6185, 0.0187], ["O", 0.6618, 0.267, 0.6736], ["La", 0.6822, 0.5134, 0.3224], ["La", 0.273, 0.9878, 0.7451], ["N", 0.4867, 0.407, 0.7489], ["N", 0.1125, 0.4664, 0.2308], ["O", 0.6352, 0.7794, 0.7934], ["O", 0.8724, 0.2063, 0.8048], ["La", 0.4266, 0.1879, 0.1197], ["O", 0.077, 0.0291, 0.7126], ["La", 0.2158, 0.6895, 0.6216], ["O", 0.2156, 0.9929, 0.5426], ["La", 0.1755, 0.4525, 0.4281], ["La", 0.5434, 0.4163, 0.5709], ["La", 0.5634, 0.9427, 0.3206], ["N", 0.3992, 0.891, 0.4211], ["La", 0.8647, 0.8673, 0.1955], ["N", 0.3796, 0.3644, 0.0221], ["La", 0.4204, 0.6765, 0.41], ["Be", 0.6507, 0.6981, 0.4669], ["O", 0.8537, 0.8833, 0.6946], ["O", 0.2867, 0.5706, 0.7648], ["O", 0.6829, 0.5428, 0.8808], ["La", 0.3043, 0.3731, 0.8205], ["O", 0.0593, 0.5501, 0.5865], ["O", 0.5233, 0.5138, 0.1869], ["La", 0.002, 0.8695, 0.833], ["N", 0.7892, 0.7127, 0.4885], ["La", 0.9534, 0.6388, 0.4233], ["N", 0.3689, 0.4723, 0.4136], ["N", 0.8507, 0.9659, 0.021], ["O", 0.8697, 0.1568, 0.5146], ["N", 0.6495, 0.2572, 0.9539], ["O", 0.4605, 0.2654, 0.4588], ["O", 0.4616, 0.627, 0.9618], ["O", 0.6591, 0.973, 0.5234], ["La", 0.1002, 0.3789, 0.0355], ["La", 0.2928, 0.9166, 0.1099], ["La", 0.9234, 0.3703, 0.5661], ["Be", 0.3844, 0.3472, 0.3794], ["N", 0.8969, 0.1991, 0.2088], ["O", 0.917, 0.4407, 0.9934], ["O", 0.4877, 0.9172, 0.1114], ["La", 0.7596, 0.1699, 0.3293], ["O", 0.9967, 0.9379, 0.3888], ["La", 0.8367, 0.9035, 0.4939], ["La", 0.2805, 0.6985, 0.916], ["O", 0.4291, 0.0522, 0.6504], ["O", 0.6502, 0.3335, 0.397], ["O", 0.089, 0.2981, 0.5429], ["O", 0.1173, 0.8791, 0.1853], ["O", 0.1798, 0.1599, 0.3509], ["O", 0.3163, 0.1664, 0.822], ["La", 0.5206, 0.1949, 0.7907], ["La", 0.0635, 0.1848, 0.8241], ["O", 0.3262, 0.7079, 0.1502], ["N", 0.5847, 0.7142, 0.335], ["O", 0.6337, 0.0287, 0.7838], ["Be", 0.2544, 0.1945, 0.2588], ["O", 0.9356, 0.6778, 0.2045], ["O", 0.2176, 0.8901, 0.9236], ["O", 0.7419, 0.4851, 0.1477], ["La", 0.9183, 0.3997, 0.2136], ["La", 0.5031, 0.617, 0.7757], ["La", 0.5302, 0.889, 0.6392], ["N", 0.2614, 0.1016, 0.1648], ["La", 0.3413, 0.4828, 0.1626], ["O", 0.1117, 0.7407, 0.7565], ["N", 0.1073, 0.3717, 0.838], ["La", 0.0619, 0.0792, 0.1828], ["La", 0.0332, 0.5529, 0.7943], ["N", 0.5769, 0.6462, 0.5721], ["La", 0.7585, 0.1029, 0.6668], ["N", 0.884, 0.462, 0.392], ["La", 0.3666, 0.0848, 0.4617], ["O", 0.7546, 0.971, 0.3038], ["O", 0.7153, 0.7651, 0.085], ["O", 0.3331, 0.2973, 0.2641], ["O", 0.1587, 0.5754, 0.997], ["La", 0.7682, 0.6843, 0.6955], ["La", 0.5739, 0.4302, 0.0136], ["La", 0.1215, 0.66, 0.1785], ["La", 0.7644, 0.3765, 0.8246], ["O", 0.0373, 0.1858, 0.0131], ["Be", 0.5532, 0.2465, 0.3799], ["La", 0.6717, 0.9047, 0.938], ["O", 0.3698, 0.7975, 0.7272], ["O", 0.8511, 0.4954, 0.6987], ["La", 0.0636, 0.1118, 0.5029], ["La", 0.8299, 0.1633, 0.0096], ["O", 0.9138, 0.6955, 0.8673], ["La", 0.1845, 0.8726, 0.3841], ["N", 0.1751, 0.6769, 0.4052]]}, "run_times": ["r²SCAN and HSE06 on the channel's crystal in our DFT code (4 atoms): 11 s on 16 vCPUs (Intel Xeon).", "melt, quench and vibrations of the glass with PET-MAD, 6 runs (95 atoms): 793 to 861 s each on 4 vCPUs (Intel Xeon).", "r²SCAN relaxation of the glass in our DFT code, 6 runs (95 atoms): 405 to 905 s each on 16 vCPUs (Intel Xeon).", "levels of the glass in our DFT code, once with HSE06 and twice with dielectric-dependent PBE0, 6 runs (95 atoms): 478 to 584 s each on 16 vCPUs (Intel Xeon).", "melt and quench of the insulator on the channel with PET-MAD, 10 runs (282 atoms): 1,206 to 2,234 s each on 16 vCPUs (AMD EPYC).", "r²SCAN relaxation of the stack in our DFT code, 10 runs (372 atoms): 878 to 3,690 s each on 16 vCPUs (Intel Xeon)."]}